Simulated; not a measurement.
{"formula": "YPdIn", "space_group": "P-62m", "property": "Raman spectrum", "method": {"name": "harmonic modes at Γ, from force constants by perturbation theory in r²SCAN", "program": "The DFT code, with our own scripts for the modes and their symmetries", "known_error": "In our tests on 8 metals, half of 23 measured Raman lines were met within 2.1%, but three were 13 to 15% off."}, "notes": ["The lines' areas aren't calculated.", "The k-points can move a metal's low modes far: in our tests a denser mesh raised one by half in one metal, and made a large imaginary one real in another."], "caution": "Some of these results are doubtful; see the notes after them.", "values": {"lines_allowed_by_symmetry": 10, "strongest_line_cm-1": null, "strongest_line_percent_of_area": null, "strongest_line_efficiency_1e-9_per_cm_per_sr": null, "total_efficiency_1e-9_per_cm_per_sr": null, "lines": [{"frequency_cm-1": 81, "symmetry": "E′", "kinetic_energy_and_motion": "Pd 53%, In 42%"}, {"frequency_cm-1": 97, "symmetry": "A1′", "kinetic_energy_and_motion": "Y 55%, In 45%"}, {"frequency_cm-1": 99, "symmetry": "E′", "kinetic_energy_and_motion": "Y 48%, Pd 36%, In 16%"}, {"frequency_cm-1": 105, "symmetry": "E″", "kinetic_energy_and_motion": "In 54%, Y 46%"}, {"frequency_cm-1": 119, "symmetry": "E″", "kinetic_energy_and_motion": "Y 54%, In 46%"}, {"frequency_cm-1": 123, "symmetry": "E′", "kinetic_energy_and_motion": "Pd 60%, Y 37%"}, {"frequency_cm-1": 126, "symmetry": "E′", "kinetic_energy_and_motion": "Pd 71%, Y 17%"}, {"frequency_cm-1": 149, "symmetry": "E′", "kinetic_energy_and_motion": "In 41%, Pd 32%, Y 27%"}, {"frequency_cm-1": 161, "symmetry": "E′", "kinetic_energy_and_motion": "In 50%, Y 37%"}, {"frequency_cm-1": 172, "symmetry": "A1′", "kinetic_energy_and_motion": "In 55%, Y 45%"}], "optical_modes_by_where_symmetry_allows_them": {"Raman": "2A1′ + 2E″", "infrared": "3A2″", "Raman and infrared": "6E′", "neither Raman nor infrared": "A1″ + 2A2′"}}, "structure": {"cell": {"a": 7.7, "c": 3.814}, "sites": [["Y", "3f", 0.4078, 0, 0], ["Pd", "1a", 0, 0, 0], ["Pd", "2d", "1/3", "2/3", 0.5], ["In", "3g", 0.7408, 0, 0.5]], "relaxed_in": "r²SCAN", "starting_structure": "a calculated one from the Materials Project"}, "ground_state": {"method": "r²SCAN", "program": "dft", "energy_above_hull_meV_per_atom": 0, "magnetic_order": "none"}, "notes_on_the_results": {"notes": ["In r²SCAN the crystal has no gap, so any laser would be in resonance.", "A separate calculation of its harmonic spectrum, by frozen waves, found no imaginary mode at its own wavevectors.", "The remaining notes are on the crystal's structure and ground state.", "Learned potentials relaxed some other structures of this formula and put them higher, and DFT didn't calculate them, so one may still be lower."]}, "run_times": {"this_property": ["r²SCAN DFPT Γ-point phonons with their ground state (9 atoms, 637 k-points): 16 min on 16 vCPUs (AMD EPYC)."]}}